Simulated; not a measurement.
{"formula": "Hf0.5Zr0.5C", "space_group": "Fm-3m", "property": "random alloy", "of": {"alloy": "Hf1-xZrxC", "x": 0.5}, "method": {"name": "r²SCAN on a special quasirandom cell of 60 atoms, at 0 K and without the entropy of mixing", "program": "The DFT code, and icet 4.0 for the arrangement", "known_error": "We have no test on such alloys, and in our tests on eight alloys of two metals, the mixing energy missed the measured or fitted one by 17 meV per atom on average, and by 48 in Cu–Au."}, "notes": ["Neither end member was found to have moments, and the cell was calculated without spin.", "The distances are means over each shared site's 6 nearest atoms.", "The formation energy is relative to hcp Hf, ω-Zr (lower in r²SCAN than its usual form) and graphite."], "values": {"mixing_energy_meV_per_atom": 3.2, "interaction_parameter_eV_per_shared_site": 0.025, "formation_energy_eV_per_atom": -1.041, "density_g_per_cm3": 9.54, "volume_Å3_per_atom": 12.78, "volume_above_vegards_law_percent": 0.0, "mean_nearest_neighbour_distances_Å": {"Hf–C": 2.33, "Zr–C": 2.35}}, "structure": {"cell": {"a": 4.676}, "sites": [[{"Hf": 0.5, "Zr": 0.5}, "4a", 0, 0, 0], ["C", "4b", 0.5, 0.5, 0.5]], "relaxed_in": "r²SCAN", "starting_structure": "one between the relaxed HfC and ZrC, both begun in the structure of HfC, which is a calculated one from the Materials Project"}, "ground_state": {"method": "r²SCAN", "program": "dft", "energy_above_hull_meV_per_atom": 3}, "notes_on_the_results": {"notes": ["The mixing energy takes the end members on the cell's own k-points, and would be 3.6 meV per atom with them on their usual meshes. In our tests on small cells of metals, the k-points left errors of up to 4 meV per atom in the mixing energy.", "The structure is the supercell's average, in HfC's symmetry, and the atoms lie up to 0.03 Å from its sites. A learned potential took the relaxation's first steps, and DFT finished it.", "Another structure of this formula, one from the Materials Project in space group P4/mmm, lies 2 meV per atom above the crystal, which counts as a tie, and has nearly the same volume."]}, "run_times": {"this_property": ["r²SCAN single point, 4 runs (2 atoms): from 2 s (13×13×13 k-mesh, light settings) to 7 s (13×13×13 k-mesh, spin-polarised, light settings) on 4 vCPUs, summing to 18 s.", "r²SCAN relaxation, 2 runs (2 atoms, 4 steps): 5 s (15×15×15 k-mesh) and 15 s (20×20×20 k-mesh) on 4 vCPUs (Intel Xeon).", "r²SCAN single point with band energies (2 atoms, 12×12×12 k-mesh, bands at 256 k-points): 5 s on 4 vCPUs (AMD EPYC).", "r²SCAN single point with density of states (2 atoms, 5,488 k-points): 6 s on 4 vCPUs (Intel Xeon Platinum 8488C).", "r²SCAN+SOC single point with density of states (2 atoms, 5,488 k-points): 8 s on 4 vCPUs (Intel Xeon 6975P-C).", "The learned potential PET-MAD, first guess at the structure, which DFT may not use (2 atoms): 8 s on 4 vCPUs (AMD EPYC).", "r²SCAN single point, 6 runs (2 atoms): from 4 s (2,000 k-points, light settings) to 25 s (4,500 k-points) on 4 vCPUs (Intel Xeon), summing to 72 s.", "r²SCAN single point (60 atoms, 150 k-points): 2.7 min on 16 vCPUs (AMD EPYC).", "r²SCAN relaxation, 2 runs (2 atoms, 4 steps): 10 s (15×15×15 k-mesh) and 11 s (20×20×20 k-mesh) on 4 vCPUs (Intel Xeon).", "r²SCAN relaxation (60 atoms, 4×4×4 k-mesh, 4 steps): 4.0 min on 16 vCPUs (Intel Xeon).", "r²SCAN single point with band energies (2 atoms, 12×12×12 k-mesh, bands at 256 k-points): 10 s on 4 vCPUs (Intel Xeon).", "The learned potential PET-MAD, relaxations of the shaken end members, with the choice of their supercell (60 atoms): 35 s on 4 vCPUs (Intel Xeon).", "icet and the learned potential PET-MAD, search for a special quasirandom structure, and its relaxation to start DFT from (60 atoms): 32 s on 4 vCPUs (Intel Xeon).", "Together these used 2.0 vCPU-hours.", "Of these, the runs added for a random alloy's supercell (methods run: r²SCAN, a learned potential) used 2.0 vCPU-hours.", "A calculation may also rest on runs that weren't added for it.", "Its runs, timed or not, include those on its pure end members."]}}